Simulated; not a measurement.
{"formula": "Ba(OH)Br", "space_group": "Pnma", "property": "point defect", "of": {"defect": "H vacancy"}, "method": {"name": "DD-RSH-CAM supercell at one k-point, with the atoms held where r²SCAN left them after a search in PBEsol, and corrected for its size", "program": "VASP 6.6.1, with our DFT code for the band gap and the permittivities, and pydefect 0.10.1 for the correction"}, "notes": ["Charges from +1 to −1 were calculated, in a supercell of 64 atoms whose images lie 11.6 Å apart. There, at one mean-value k-point, away from Γ, VASP relaxed seven defect structures with PBEsol, and then, with r²SCAN, the best at each charge that the defect held. A relaxation stops, often at its first step in the second functional, once it is predicted to gain under 4 meV more in the first or 8 meV in the second, and that gain is counted. One that runs out of steps may have up to 50 meV left. The size correction (after Kumagai and Oba) uses a static permittivity of 7.3 to 12.3 by axis.", "Each charge's spin was chosen at a k-point that splits degenerate levels, and in PBEsol unless another came close there, so a higher one may be the true one. Only the nearest neighbours are listed, so longer bonds may be left out.", "The remaining notes are on the crystal's structure and ground state.", "The gap in r²SCAN is typically 20 to 30% too narrow, by our tests."], "caution": "Some of these results are doubtful; see the notes after them.", "structure": {"cell": {"a": 7.606, "b": 4.391, "c": 10.523}, "sites": [["Ba", "4c", 0.1966, 0.25, 0.0919], ["O", "4c", 0.3612, 0.25, 0.4624], ["H", "4c", 0.2645, 0.25, 0.4032], ["Br", "4c", 0.4654, 0.25, 0.8227]], "relaxed_in": "r²SCAN", "starting_structure": "a calculated one from the Materials Project"}, "values": {"host_band_gap_eV": 7.54, "stable_charges": [1, 0, -1], "transition_levels": [{"charges": "+1/0", "above_valence_band_eV": 1.56, "below_conduction_band_eV": 5.98}, {"charges": "0/-1", "above_valence_band_eV": 3.98, "below_conduction_band_eV": 3.56}]}, "ground_state": {"method": "r²SCAN", "program": "our DFT code", "energy_above_hull_meV_per_atom": 0, "magnetic_order": "none"}, "notes_on_the_results": {"notes": ["VASP then ran DD-RSH-CAM on three of the defect's structures and on the perfect cell, with the atoms held. Those are the states that were stable in r²SCAN or might become so, and the hybrid hasn't tested any other charge. The valence-band top is the perfect cell's highest level, moved by r²SCAN's step from its k-point to the true top, and the gap of 7.5 eV is DD-RSH-CAM's by our DFT code. DD-RSH-CAM's share of exact exchange falls from 100% at short range to 33% at long range, which is the inverse of the crystal's electronic permittivity, and is half way between at 0.4 Å.", "As the Fermi level rises through the gap, the defect's charge goes from +1 to 0, then −1. (+1/0) lies 1.56 eV above the valence-band top and 5.98 eV below the conduction-band bottom. (0/−1) lies 3.98 eV above the valence-band top and 3.56 eV below the conduction-band bottom.", "Counting from the valence-band top, the study from r²SCAN's energies, in HSE06's gap of 5.7 eV, has (+1/0) at 0.77 eV; (0/−1) at 2.21 eV. That puts (+1/0) 4.97 eV and (0/−1) 3.54 eV below HSE06's conduction-band bottom.", "At a charge of −1, its nearest O (at first 0.96 Å away) moves about 0.25 Å inwards. At a charge of 0, with one unpaired electron and 96% of the atoms' spin on one O, its nearest O (at first 0.96 Å away) moves about 0.05 Å inwards. At a charge of +1, with two unpaired electrons and 73% of the atoms' spin on one O, one H atom nearby moves 1.0 Å towards the site, and then has 1 O at 0.98 Å, while one other H atom moves 0.9 Å towards the site.", "At a charge of −1, DD-RSH-CAM leaves a force of 1.0 eV/Å, net of any in the perfect cell, on an atom, so that state might gain up to some tenths of an eV by relaxing.", "In the study in r²SCAN, the last hole at a charge of +1 is bound hardly more deeply, if at all, than one that traps itself in the perfect crystal, which gains 1.10 eV with its self-interaction avoided. So it may belong or pass to the host, and that charge may not be stable. In our tests on nine oxides of Zn, Cd or main-group metals, DD-RSH-CAM's gap was always wider than the measured one, by 0.7 eV on average. So this gap may be too wide, and levels may lie nearer one edge or both than is given."], "on_the_method": {"known_error": "This sort of defect wasn't checked systematically, but donors' levels deeper than 0.1 eV were 0.4 eV from measured ones on average, and anion vacancies' 0.2 eV."}}, "run_times": {"this_property": ["Our DFT code, r²SCAN DFPT permittivity and Born charges with their ground state (16 atoms, 36 k-points, further k-points of its own for the field's response): 15 s on 16 vCPUs (AMD EPYC).", "Our DFT code, RPA@r²SCAN dielectric matrix at one q-point with its ground state (16 atoms, 2 k-points, 1,466 empty bands, 150 eV screening cutoff): 43 s on 16 vCPUs (Intel Xeon).", "Our DFT code, DD-RSH-CAM single point (16 atoms, 20 k-points): 51 s on 16 vCPUs (Intel Xeon).", "Our DFT code, r²SCAN single point (16 atoms, 36 k-points): 8 s on 4 vCPUs (AMD EPYC).", "Our DFT code, HSE06 single point (16 atoms, 20 k-points): 41 s on 16 vCPUs (AMD EPYC).", "Our DFT code, r²SCAN single point with band energies (16 atoms, 72 k-points, bands at 4 k-points): 14 s on 4 vCPUs (AMD EPYC).", "Our DFT code, r²SCAN DFPT Γ-point phonons, permittivity and Born charges with their ground state (16 atoms, 36 k-points, further k-points of its own for the field's response): 35 s on 16 vCPUs (AMD EPYC).", "pydefect, finite-size charge corrections, 8 runs: 2 s each on 4 vCPUs, summing to 16 s.", "Its runs, timed or not, include those on the perfect crystal, and the semilocal search for the defect's structures."]}}